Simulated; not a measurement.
{"formula": "NiPtCrO6", "space_group": "P-31c", "property": "plasma frequency and Fermi velocity", "method": {"name": "r²SCAN+U (U = 2.4 eV on Ni and 1 eV on Cr)", "program": "The DFT code and BoltzTraP2 26.3.1", "known_error": "In our tests on 28 metals, its plasma frequencies missed the measured ones by 13% in the median and were mostly too high, most of all in the magnets Fe and FeSn, at 1.7 and 2.6 times the measured."}, "notes": ["BoltzTraP2 interpolated the bands from 2736 irreducible k-points. The sums over the Fermi surface are at 300 K, without spin–orbit coupling. The plasma frequency is Drude's, unscreened. All electrons are taken to have one mean free path λ, which isn't calculated. Correlations that make electrons heavier are left out.", "These figures depend on the U, and this method can leave a real Mott insulator metallic.", "These are the figures of the magnetic order that is given, and can change much with that order.", "The remaining notes are on the crystal's structure and ground state.", "The magnetic orders were compared without spin–orbit coupling, which is strong on Pt, and can change which is lowest.", "r²SCAN+U can choose the wrong magnetic order, or give one to a crystal that really has none."], "caution": "The crystal's structure or ground state is in some doubt; see the notes after the results.", "structure": {"cell": {"a": 4.997, "c": 8.407}, "sites": [["Ni", "2b", 0, 0, 0], ["Pt", "2c", "1/3", "2/3", 0.25], ["Cr", "2d", "2/3", "1/3", 0.25], ["O", "12i", 0.0115, 0.3535, 0.6272]], "relaxed_in": "r²SCAN+U (U = 2.4 eV on Ni and 1 eV on Cr)", "starting_structure": "a calculated one from the Alexandria database"}, "values": {"plasma_frequency_eV": 1.54, "rms_fermi_velocity_1e5_m_per_s": 1.7, "resistivity_times_mean_free_path_1e-16_ohm_m2": 38.0, "lowest_plasma_frequency_eV": 0.96, "highest_plasma_frequency_eV": 2.29, "resistivity_times_mean_free_path_along_best_axis_1e-16_ohm_m2": 18.1, "resistivity_times_mean_free_path_along_worst_axis_1e-16_ohm_m2": 84.7, "spin_polarisation_of_current_percent": -100}, "ground_state": {"method": "r²SCAN+U", "program": "dft", "energy_above_hull_meV_per_atom": 173, "magnetic_order": "ferrimagnetic"}, "notes_on_the_results": {"notes": ["The plasma frequency is 0.96 eV in the ab plane and 2.29 along c, with a root mean square of 1.54.", "The resistivity times λ is 84.7 × 10⁻¹⁶ Ω m² in the ab plane and 18.1 along c, with a harmonic mean of 38.0.", "The mean plasma frequency is 0.01 eV for the majority spin and 1.54 eV for the minority spin, which add in squares. In these sums the two spins have 0.00 and 0.32 states per eV and atom. With one relaxation time, the current's spin polarisation is 100%, in favour of the minority spin.", "The remaining notes are on the crystal's structure and ground state.", "The crystal comes out as a metal with its U, which suits insulators: a U favours moments, and an order of charges or orbitals that would open a gap can be missed."]}, "run_times": {"this_property": ["r²SCAN+U single point with band energies, 16 runs (18 atoms, 600 k-points, spin-polarised): from 23 s (bands at 72 k-points) to 65 s (bands at 320 k-points) on 16 vCPUs, summing to 10 min.", "BoltzTraP2, band interpolation and Boltzmann transport, 5 runs (18 atoms): from 5 s (12 bands, 72 irreducible k-points) to 55 s (12 bands, 2,736 irreducible k-points) on 4 vCPUs (Intel Xeon), summing to 81 s.", "Together these used 2.8 vCPU-hours."]}}